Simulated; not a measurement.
{"formula": "BaAc2Tl3", "space_group": "P4/mmm", "property": "plasma frequency and Fermi velocity", "method": {"name": "r²SCAN", "program": "The DFT code and BoltzTraP2 26.3.1", "known_error": "In our tests on 28 metals, its plasma frequencies missed the measured ones by 13% in the median and were mostly too high, most of all in the magnets Fe and FeSn, at 1.7 and 2.6 times the measured."}, "notes": ["BoltzTraP2 interpolated the bands from 234 irreducible k-points. The sums over the Fermi surface are at 300 K, without spin–orbit coupling. The plasma frequency is Drude's, unscreened. All electrons are taken to have one mean free path λ, which isn't calculated. Correlations that make electrons heavier are left out."], "values": {"plasma_frequency_eV": 4.07, "rms_fermi_velocity_1e5_m_per_s": 5.77, "resistivity_times_mean_free_path_1e-16_ohm_m2": 19.5, "lowest_plasma_frequency_eV": 3.34, "highest_plasma_frequency_eV": 4.39, "resistivity_times_mean_free_path_along_best_axis_1e-16_ohm_m2": 16.1, "resistivity_times_mean_free_path_along_worst_axis_1e-16_ohm_m2": 33.3}, "structure": {"cell": {"a": 4.175, "c": 12.541}, "sites": [["Ba", "1a", 0, 0, 0], ["Ac", "2g", 0, 0, 0.3362], ["Tl", "1d", 0.5, 0.5, 0.5], ["Tl", "2h", 0.5, 0.5, 0.1825]], "relaxed_in": "r²SCAN", "starting_structure": "a calculated one from the Open Quantum Materials Database"}, "ground_state": {"method": "r²SCAN", "program": "dft", "energy_above_hull_meV_per_atom": 23, "magnetic_order": "none"}, "notes_on_the_results": {"notes": ["The plasma frequency is 4.39 eV in the ab plane and 3.34 along c, with a root mean square of 4.07. On their own k-mesh, these sums have 0.69 states per eV and atom at the Fermi level.", "The resistivity times λ is 16.1 × 10⁻¹⁶ Ω m² in the ab plane and 33.3 along c, with a harmonic mean of 19.5."]}, "run_times": {"this_property": ["r²SCAN single point with band energies, 2 runs (6 atoms, 196 k-points): 11 s (bands at 45 k-points) and 13 s (bands at 105 k-points) on 4 vCPUs (AMD EPYC).", "r²SCAN single point with band energies, 3 runs (6 atoms, 196 k-points): from 14 s (bands at 234 k-points) to 24 s (bands at 320 k-points) on 16 vCPUs (Intel Xeon), summing to 62 s.", "BoltzTraP2, band interpolation and Boltzmann transport, 3 runs (6 atoms, 7 bands): from 9 s (45 irreducible k-points) to 11 s (234 irreducible k-points) on 4 vCPUs, summing to 31 s.", "Together these used 20 vCPU-minutes."]}}